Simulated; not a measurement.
{"formula": "Ca4Bi2O9", "space_group": "P-3c1", "property": "dielectric response", "method": {"name": "r²SCAN perturbation theory, at 0 K", "program": "dft", "known_error": "In our tests of r²SCAN on salts of Pb or Bi, without spin–orbit coupling, the static permittivity was typically 17% from the measured one and up to 68% (12 crystals), and no electronic permittivity under 10 was compared with a measurement."}, "notes": ["The indices and the reflectance, at normal incidence, hold well below the gap and above the vibrations, and the polarisability is by Clausius and Mossotti's relation. A single permittivity is a mean over directions, and the single index and the reflectance follow from the mean electronic permittivity. The principal indices are listed lowest first, and the birefringence is their spread.", "Tensors have x along a and y in the plane of a and b, and a Born tensor is that of the atom at its site's listed position, with a row for each direction of the field. An element's sites are numbered in the structure's order.", "The listed frequencies are harmonic, at Γ and transverse, with each degenerate set given once. Stability away from Γ wasn't calculated.", "The remaining notes are on the crystal's structure and ground state.", "The gap in r²SCAN is typically 20 to 30% too narrow, by our tests."], "values": {"static_permittivity": 11.1, "electronic_permittivity": 4.05, "ionic_permittivity": 7.01, "refractive_index": 2.01, "principal_refractive_indices": [1.991, 2.023, 2.023], "birefringence": 0.032, "reflectance_below_the_gap": 0.113, "electronic_polarisability_Å3_per_formula_unit": 26.1, "static_permittivity_tensor": [[10.1, 0, 0], [0, 10.1, 0], [0, 0, 12.9]], "electronic_permittivity_tensor": [[4.09, 0, 0], [0, 4.09, 0], [0, 0, 3.96]], "born_charges_e": [{"site": "Ca1", "mean": 2.73, "tensor": [[2.64, 0.04, 0], [-0.04, 2.64, 0], [0, 0, 2.89]]}, {"site": "Ca2", "mean": 2.34, "tensor": [[2.65, -0.02, 0], [0.02, 2.65, 0], [0, 0, 1.73]]}, {"site": "Bi", "mean": 4.14, "tensor": [[3.87, 0.12, 0], [-0.12, 3.87, 0], [0, 0, 4.67]]}, {"site": "O1", "mean": -1.95, "tensor": [[-2.22, 0, 0], [0, -1.53, 0.19], [0, 0.22, -2.1]]}, {"site": "O2", "mean": -2.09, "tensor": [[-1.86, 0.13, 0.32], [0.15, -2.37, -0.37], [0.42, -0.41, -2.05]]}], "infrared_active_frequencies_cm-1": [67, 132, 174, 184, 232, 233, 249, 257, 271, 280, 303, 316, 355, 362, 376, 417, 473, 486, 523, 530, 570], "permittivity_that_each_adds": [0.01, 0.02, 0.25, 0.0, 0.21, 2.11, 0.15, 0.8, 0.0, 0.04, 0.19, 0.38, 0.66, 0.31, 0.4, 0.88, 0.0, 0.23, 0.13, 0.22, 0.03], "other_optical_frequencies_cm-1": [65, 80, 103, 137, 156, 173, 173, 180, 185, 220, 226, 228, 231, 245, 259, 272, 272, 282, 292, 304, 312, 322, 346, 353, 418, 418, 420, 422, 474, 532, 537, 551, 569, 572, 597, 600, 604], "highest_polar_longitudinal_frequency_cm-1": 611}, "structure": {"cell": {"a": 5.753, "c": 15.122}, "sites": [["Ca", "4d", "1/3", "2/3", 0.0227], ["Ca", "4d", "1/3", "2/3", 0.3075], ["Bi", "4c", 0, 0, 0.1451], ["O", "6f", 0.2689, 0, 0.25], ["O", "12g", 0.0387, 0.3432, 0.9125]], "relaxed_in": "r²SCAN", "starting_structure": "a calculated one from the Alexandria database"}, "ground_state": {"method": "r²SCAN", "program": "dft", "energy_above_hull_meV_per_atom": 7, "magnetic_order": "none"}, "notes_on_the_results": {"notes": ["Of the 7.01 that the ions add to the mean permittivity, 2.11 comes from the vibration at 233 cm⁻¹ (kinetic energy 71% O and 24% Ca), 0.88 from that at 417 cm⁻¹ (89% O) and 0.80 from that at 257 cm⁻¹ (74% O and 25% Ca). The lowest vibration that adds 0.1 or more is at 174 cm⁻¹ (68% Ca, 19% O and 13% Bi), and adds 0.25. The polar vibrations' mean frequency, weighted by what each adds and taken over inverse squares, is 279 cm⁻¹.", "The lowest optical vibration's kinetic energy is 65% Bi, 18% O and 17% Ca, and the highest one's 92% O.", "The structure's symmetry forbids piezoelectricity.", "The remaining notes are on the crystal's structure and ground state.", "The crystal lies 7 meV per atom above another structure of this formula, one built by analogy with a form of Ca₄Nb₂O₉, in space group P2_1/c."]}, "run_times": {"this_property": ["r²SCAN DFPT Γ-point phonons, permittivity and Born charges with their ground state (30 atoms, 50 k-points, further k-points of its own for the field's response): 6.2 min on 16 vCPUs (AMD EPYC)."]}}